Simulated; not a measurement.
{"formula": "RbSc(SeO3)2", "space_group": "P6_3mc", "property": "Seebeck coefficient against doping and temperature", "of": {"carriers": "electrons"}, "method": {"name": "Boltzmann equation at a constant relaxation time, on r²SCAN's bands with spin–orbit coupling", "program": "The DFT code and BoltzTraP2 26.3.1", "known_error": "In our only tests with gaps over 1 eV in r²SCAN, on three oxides and TiCoSb, whose gaps reach 2.2 eV, it fell short of all 14 measured coefficients, typically by a third. Our checks add no k-points between the lines that a note describes, so a value can occasionally be off by several times what they show, above all where many bands cross near an edge, as in a supercell."}, "notes": ["Each mass is that of one parabolic band with as many electrons and the same conductivity or Seebeck coefficient.", "While one sign of carrier conducts, the coefficient depends on how the relaxation time changes with energy, and not on its length. The second set of values has scattering in proportion to the density of states, which in doped crystals missed measurements by more, nearly always falling short, and sometimes had the wrong sign.", "Doping only moves the Fermi level in the static crystal's bands, which is crude at 10²¹ per cm³. Phonon drag and polarons are left out, and whether the crystal can be so doped or so heated isn't calculated.", "The remaining notes are on the crystal's structure and ground state.", "The gap in r²SCAN is typically 20 to 30% too narrow, by our tests."], "caution": "Some of these results are doubtful; see the notes after them.", "values": {"net_doping_per_cm3": [1e+18, 1e+19, 1e+20, 1e+21], "seebeck_coefficient_microvolt_per_K": {"300 K": [-716, -518, -325, -154], "600 K": [-792, -594, -395, -198], "900 K": [-815, -617, -418, -218]}, "seebeck_coefficient_with_scattering_by_density_of_states_microvolt_per_K": {"300 K": [-612, -415, -226, -89], "600 K": [-739, -541, -345, -167], "900 K": [-789, -591, -393, -201]}, "seebeck_coefficient_by_axis_microvolt_per_K": {"a": {"300 K": [-717, -519, -326, -155], "600 K": [-792, -594, -396, -199], "900 K": [-814, -616, -417, -217]}, "c": {"300 K": [-673, -475, -280, -90], "600 K": [-765, -567, -370, -185], "900 K": [-853, -655, -458, -273]}}, "conductivity_over_relaxation_time_1e18_per_ohm_m_s": {"300 K": [0.014, 0.14, 1.3, 13], "600 K": [0.011, 0.11, 1.1, 10], "900 K": [0.0085, 0.085, 0.85, 8.0]}, "conductivity_over_relaxation_time_by_axis_1e18_per_ohm_m_s": {"a": {"300 K": [0.02, 0.2, 2.0, 19], "600 K": [0.016, 0.16, 1.6, 15], "900 K": [0.013, 0.13, 1.2, 12]}, "c": {"300 K": [0.0011, 0.011, 0.11, 0.82], "600 K": [0.00063, 0.0063, 0.062, 0.51], "900 K": [0.00051, 0.0051, 0.051, 0.47]}}, "fermi_level_above_the_conduction_band_bottom_eV": {"300 K": [-0.14, -0.08, -0.02, 0.06], "600 K": [-0.35, -0.23, -0.11, 0.02], "900 K": [-0.58, -0.4, -0.22, -0.03]}, "conductivity_mass_in_electron_masses": {"300 K": [2.1, 2.1, 2.1, 2.2], "600 K": [2.6, 2.6, 2.6, 2.8], "900 K": [3.3, 3.3, 3.3, 3.5]}, "seebeck_mass_in_electron_masses": {"300 K": [5.6, 5.6, 5.8, 6.3], "600 K": [5.0, 5.0, 5.0, 4.7], "900 K": [4.0, 4.0, 4.0, 3.7]}, "highest_power_factor_over_relaxation_time_1e10_W_per_m_K2_s": {"300 K": 30, "600 K": 40, "900 K": 38}, "doping_at_that_power_factor_per_cm3": {"300 K": 1e+21, "600 K": 1e+21, "900 K": 1e+21}, "seebeck_coefficient_at_that_power_factor_microvolt_per_K": {"300 K": -154, "600 K": -198, "900 K": -218}, "gap_of_these_bands_eV": 4.72}, "structure": {"cell": {"a": 5.622, "c": 12.263}, "sites": [["Rb", "2b", "1/3", "2/3", 0], ["Sc", "2b", "1/3", "2/3", 0.3092], ["Se", "2a", 0, 0, 0.3441], ["Se", "2b", "1/3", "2/3", 0.6527], ["O", "6c", 0.1559, 0.8441, 0.4084], ["O", "6c", 0.4904, 0.5096, 0.7119]], "relaxed_in": "r²SCAN", "starting_structure": "a measured one from the Crystallography Open Database"}, "ground_state": {"method": "r²SCAN", "program": "dft", "energy_above_hull_meV_per_atom": 0, "magnetic_order": "none"}, "notes_on_the_results": {"notes": ["The bands have a gap of 4.72 eV, against a gap of 4.72 eV without spin–orbit coupling.", "The sums count the calculated bands' states within 1.2 eV of the band edges, with BoltzTraP2's limit on the Fermi function's argument (fd._FD_XMAX) set to 60. For the second set, our script finds the mean squared velocity at each energy in bins of 0.005 meV, on up to eight randomly shifted k-meshes.", "BoltzTraP2 interpolated the bands from 126 k-points that symmetry leaves distinct, and misses further points near the edges by about 1 meV. The crystal's lattice planes lie up to 12.3 Å apart, so each k-point near a band edge was put on a line of 12 across the zone, at right angles to those planes. As a check, the sums were repeated with lines of half as many, and with a Fourier series that is smoother from one line to the next, each time with other random shifts. That changes the given tables of Seebeck coefficients and conductivities by 5% or less, with a coefficient's size taken as at least 86 μV/K and at most 500.", "The values without an axis are for grains of all orientations side by side. It can conduct under 5% as well along c as it does at best, so the coefficient there is of little use.", "The highest power factor is sought among the dopings of 10¹⁷ to 10²¹ per cm³ that give the coefficient the carriers' own sign, and leave the Fermi level within 0.5 eV of the gap. At 300, 600 and 900 K it is still rising at one of those limits."]}, "run_times": {"this_property": ["r²SCAN+SOC single point with band energies, 2 runs (20 atoms, 32 k-points): 24 s (bands at 16 k-points) and 55 s (bands at 75 k-points) on 16 vCPUs (AMD EPYC).", "r²SCAN+SOC single point with band energies (20 atoms, 32 k-points, bands at 73 k-points): 58 s on 16 vCPUs (Intel Xeon).", "BoltzTraP2, band interpolation and Boltzmann transport, 3 runs (20 atoms, 50 bands): from 33 s to 41 s (both of those: 126 irreducible k-points) on 4 vCPUs (AMD EPYC), summing to 1.9 min.", "Together these used 44 vCPU-minutes."]}}